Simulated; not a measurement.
{"formula": "Ce2PtIn8", "space_group": "P4/mmm", "property": "magnetic moments under pressure", "method": {"name": "r²SCAN, from cells of slightly less and more volume with the shape and atoms relaxed, at 0 K", "program": "dft", "known_error": "In our tests of r²SCAN on three strongly magnetic metals, the net moment's fall with pressure was within 12% of the measured one in two of them, but three times too small in YFe₂, and in 29 crystals whose d ln m/d ln V was 1 or more, another meta-GGA found no magnetic order in half, and typically differed by a factor of two in the rest."}, "notes": ["The values leave out spin–orbit coupling.", "The remaining notes are on the crystal's structure and ground state.", "r²SCAN leaves the 4f electron of trivalent Ce at the Fermi level, which can make an insulator a metal. A partly filled 4f shell has several states in r²SCAN, and a calculation can end in one that is up to 0.1 eV per atom above the lowest.", "r²SCAN can give a metal moments that are too large, or that the real one lacks, and can choose the wrong order."], "caution": "Some of these results are doubtful; see the notes after them.", "values": {"log_moment_slope_with_log_volume": 0.68, "hydrostatic_bulk_modulus_GPa": 65.6}, "structure": {"cell": {"a": 4.727, "c": 12.181}, "sites": [["Ce", "2g", 0, 0, 0.3082], ["Pt", "1a", 0, 0, 0], ["In", "2e", 0, 0.5, 0.5], ["In", "2h", 0.5, 0.5, 0.3056], ["In", "4i", 0, 0.5, 0.1234]], "relaxed_in": "r²SCAN", "starting_structure": "a calculated one from the Materials Project"}, "ground_state": {"method": "r²SCAN", "program": "dft", "energy_above_hull_meV_per_atom": 0, "magnetic_order": "antiferromagnetic"}, "notes_on_the_results": {"notes": ["With 2% less and more volume (steps of 0.02 in ln V), and the shape and atoms relaxed, in the same magnetic order, the pressure changes by +1.38 and −1.24 GPa, which is a bulk modulus of 65.6 GPa. Each 1% of volume changes a by 0.33% and c by 0.34%.", "The integral of the spin density's size, which is 0.22 μB per atom, changes by −1.38% when squeezed and by +1.34% when stretched, so d ln m/d ln V is 0.68.", "Its elastic constants didn't settle whether the structure is mechanically stable, and these results are for it with its symmetry kept."]}, "run_times": {"this_property": ["r²SCAN relaxation in a fixed cell, 5 runs (22 atoms, 192 k-points, spin-polarised): from 1.8 min (1 step) to 4.3 min (5 steps) on 16 vCPUs (AMD EPYC), summing to 16 min."]}}